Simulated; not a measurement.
{"formula": "TiFeB3", "space_group": "Cmcm", "property": "Bader charges", "method": {"name": "r²SCAN, with Bader's analysis of the density", "program": "our DFT code", "known_error": "In our tests on over 100 crystals, our DFT code's and VASP's mean charges of an element differed by 0.01 e in the median, and by about 0.3 e at most, in perchlorates, where our DFT code's match a calculation with all the electrons."}, "notes": ["Sites are numbered by element in the order of the structure's list, and are given only where an element's atoms differ by 0.05 e or more.", "A Bader charge is not an oxidation state: in a salt it's usually smaller, and in an alloy it also counts how the atoms share the space.", "Our own script averages the atoms' charges, and gives any maximum of the density on a bond between two like atoms of a non-metal or metalloid to those atoms.", "Electrons between the atoms, as in an electride, count as an atom's unless the density has a maximum there.", "The remaining notes are on the crystal's structure and ground state.", "r²SCAN puts the magnetic metals Cr, Fe and Co too low in energy beside many of their compounds, so one that has been made can seem unstable, most of all where that element is among its competing phases.", "r²SCAN can give a metal moments that are too large, or that the real one lacks, and can choose the wrong order."], "caution": "The crystal's structure or ground state is in some doubt; see the notes after the results.", "values": {"mean_charges_e": {"Ti": 1.54, "Fe": 0.52, "B": -0.69}, "charges_of_unlike_sites_e": {"B1": -0.71, "B2": -0.77, "B3": -0.58}, "mean_basin_volumes_Å3": {"Ti": 8.0, "Fe": 9.5, "B": 8.1}}, "structure": {"cell": {"a": 3.132, "b": 17.866, "c": 2.992}, "sites": [["Ti", "4c", 0, 0.0742, 0.25], ["Fe", "4c", 0, 0.7941, 0.25], ["B", "4c", 0, 0.3769, 0.25], ["B", "4c", 0, 0.4753, 0.25], ["B", "4c", 0, 0.6754, 0.25]], "relaxed_in": "r²SCAN", "starting_structure": "a calculated one from the Alexandria database"}, "ground_state": {"method": "r²SCAN", "program": "our DFT code", "energy_above_hull_meV_per_atom": 44, "magnetic_order": "antiferromagnetic"}, "notes_on_the_results": {"notes": ["The remaining notes are on the crystal's structure and ground state.", "A non-collinear magnetic order, of which none was calculated, is likely to be lower.", "In its magnetic order, a distortion shifts atoms by up to 0.06 Å, which is averaged out in the structure that is given."]}, "run_times": {"this_property": ["Our DFT code, r²SCAN single point with Bader charges (40 atoms, 360 k-points, spin-polarised): 3.5 min on 16 vCPUs (AMD EPYC)."]}}